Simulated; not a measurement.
{"formula": "La4CBi2", "space_group": "I4/mmm", "property": "plasma frequency and Fermi velocity", "method": {"name": "r²SCAN+rVV10", "program": "The DFT code and BoltzTraP2 26.3.1", "known_error": "In our tests on 28 metals, its plasma frequencies missed the measured ones by 13% in the median and were mostly too high, most of all in the magnets Fe and FeSn, at 1.7 and 2.6 times the measured."}, "notes": ["BoltzTraP2 interpolated the bands from 244 irreducible k-points. The sums over the Fermi surface are at 300 K, without spin–orbit coupling. The plasma frequency is Drude's, unscreened. All electrons are taken to have one mean free path λ, which isn't calculated. Correlations that make electrons heavier are left out."], "values": {"plasma_frequency_eV": 2.79, "rms_fermi_velocity_1e5_m_per_s": 3.49, "resistivity_times_mean_free_path_1e-16_ohm_m2": 23.0, "lowest_plasma_frequency_eV": 2.55, "highest_plasma_frequency_eV": 2.91, "resistivity_times_mean_free_path_along_best_axis_1e-16_ohm_m2": 21.3, "resistivity_times_mean_free_path_along_worst_axis_1e-16_ohm_m2": 27.4}, "structure": {"cell": {"a": 5.136, "c": 16.753}, "sites": [["La", "4c", 0, 0.5, 0], ["La", "4e", 0, 0, 0.1573], ["C", "2a", 0, 0, 0], ["Bi", "4e", 0, 0, 0.3588]], "relaxed_in": "r²SCAN+rVV10", "starting_structure": "a calculated one from the Alexandria database"}, "ground_state": {"method": "r²SCAN+rVV10", "program": "dft", "energy_above_hull_meV_per_atom": 36, "magnetic_order": "none"}, "notes_on_the_results": {"notes": ["The plasma frequency is 2.91 eV in the ab plane and 2.55 along c, with a root mean square of 2.79. On their own k-mesh, these sums have 0.77 states per eV and atom at the Fermi level.", "The resistivity times λ is 21.3 × 10⁻¹⁶ Ω m² in the ab plane and 27.4 along c, with a harmonic mean of 23.0."]}, "run_times": {"this_property": ["r²SCAN+rVV10 single point with band energies (7 atoms, 243 k-points, bands at 46 k-points): 22 s on 4 vCPUs (AMD EPYC).", "r²SCAN+rVV10 single point with band energies, 4 runs (7 atoms, 243 k-points): from 8 s (bands at 100 k-points) to 16 s (bands at 320 k-points) on 16 vCPUs (AMD EPYC), summing to 51 s.", "BoltzTraP2, band interpolation and Boltzmann transport, 3 runs (7 atoms, 6 bands): from 3 s (46 irreducible k-points) to 4 s (100 irreducible k-points) on 4 vCPUs (AMD EPYC), summing to 10 s.", "Together these used 16 vCPU-minutes."]}}